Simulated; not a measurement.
{"fragment": "Ta(NH2)Br2", "formula": "TaH2NBr2", "face": "ε-TaN(10-11)", "about": "Part of a network of reactions for the thermal atomic layer deposition of TaN on itself. The slab was cut from the crystal at rev-vdW-DF2's lattice (a = 5.210, c = 2.913 Å), and is 9.2 Å thick, with its lowest 58% of atoms held and N outermost. In rev-vdW-DF2 it had the lowest surface energy of 12 endings with the film's own formula, of 4 low-index faces that aren't polar, each in its smallest cell. In rev-vdW-DF2's tests of this slab with Cl, CO and an adatom, a finer k-mesh than the energies' moved an energy of adsorption by up to 0.02 eV (0.7%), a wider cell (where the site was the same) by 0.006 eV (0.3%), and more held layers by 0.03 eV (1.1%), where the percentages are of those energies' mean size. Vibrations are taken on a rigid slab, so by the reduced mass the stretch of a bond to one of its N, other than H's, can be a quarter or more too low. The film is taken to be this form of the crystal, though it may grow in another, or be amorphous.", "method": "Plane-wave PAW DFT. rev-vdW-DF2 made the structures and vibrations, from starts that learned potentials proposed, and r²SCAN+rVV10, optB88-vdW and RPBE are single points on those structures. optB88-vdW is close kin to rev-vdW-DF2, so their agreement shows little, and RPBE has no dispersion, so it binds large fragments too weakly. A star marks what is adsorbed. Each fragment is alone in its cell on a clean face, where a film that grows is crowded and rough. Energies are electronic, with no zero-point energy unless they say so. The slab is Ta48N48, with its lowest 56 atoms held, in a cell of 1.12 nm² by 25 Å, with a dipole correction. Its k-mesh is 2×2 shifted for structures and 3×3 shifted for energies, which are extrapolated from a Gaussian smearing of 0.2 eV. Each energy had a search for lower electronic states. rev-vdW-DF2's also tested for a magnet, and the other methods have spin only where it found one. Free molecules and solids were relaxed in rev-vdW-DF2 too, in cells and meshes of their own, and each method has one cutoff for them and the slab. Atoms count as bonded within 1.22 times the sum of their covalent radii plus 0.1 Å, and hollows of different stacking aren't told apart. Wavenumbers are with the slab held still, so by the reduced mass the stretch of a bond to one of its atoms is too low, by up to about half where that atom is much the lighter.", "search": "The learned potential PET-MAD relaxed 112 starts, which were made by docking it at random sites. It then tried 64 changes to the lowest. Another learned potential relaxed 144 more starts. DFT relaxed 5 of the proposed structures.", "known_errors": ["Against 9 binding energies of H, O and small molecules on Ru, Rh and Ir, derived from measurements, the mean absolute error was 0.33 eV (29% of the mean size) in rev-vdW-DF2, 0.49 (43%) in r²SCAN+rVV10, 0.33 (29%) in optB88-vdW and 0.29 (25%) in RPBE. In rev-vdW-DF2, all of them were too strong. RPBE's error is mostly that of NH₃ and two alkanes, which it binds too weakly or not at all. In rev-vdW-DF2, 7 differences between them of over 0.2 eV (0.61 on average) were 25% off, and 100% had the right sign. So rev-vdW-DF2 missed our pass mark (0.2 eV and 25%, with differences under 50% off and 85% right in sign). Trends between faces are barely tested. No measured case had a halogen, a precursor or a large ligand, or was on Mo or a compound.", "In all 26 whole reactions that were checked against tabulated enthalpies (of metal halides, carbonyls and RuO₄), all four methods put the way from the gaseous precursor to the film too far uphill, by a mean 1.6 to 1.9 eV a molecule (47% to 57% of the mean size). Their spread doesn't show this error, and how it's shared among the steps is unknown.", "A random 75 early fragments were searched again, about three times as hard and from another seed. In rev-vdW-DF2 that found a state over 0.1 eV lower (3% of a mean formation energy) in 6 of them, by at most 0.8 eV. The larger ones among them had had about 50 to 65 starts on PET-MAD, where later ones have 112."], "first_starts_that_became_something_else_on_PET-MAD": {"Ta(NH2)Br* + Br*": 15, "TaBr2* + NH2*": 1}, "formation_energy_eV": {"reaction": "Ta(solid) + 2 HBr(g) + NH3(g) → Ta(NH2)Br2* + 1.5 H2(g)", "rev-vdW-DF2": -5.31, "r²SCAN+rVV10": -5.75, "optB88-vdW": -5.61, "RPBE": -3.99, "range": "1.76 eV, 34% of their mean size (0.44 eV without RPBE)", "signs": "agree"}, "in_rev-vdW-DF2": {"bonded": "Ta to 1 N and 3 Ta; Br to 1 Ta; N to 1 Ta", "bonds_to_the_slab_Å": {"Ta1–N(s)": [1.99], "Ta1–Ta(s)": [2.66, 3.07, 3.53], "Br3–Ta(s)": [2.74], "N4–Ta(s)": [2.21]}, "own_bonds_Å": {"Ta1–Br2": 2.49, "Ta1–Br3": 2.64, "Ta1–N4": 2.17, "N4–H5": 1.02, "N4–H6": 1.03}, "bader_charge_e": -0.23, "bader_charges_e": {"Ta1": 1.47, "Br2": -0.56, "Br3": -0.6, "N4": -1.28, "H5": 0.38, "H6": 0.36}, "work_function_eV": {"clean": 4.28, "with_it": 4.01}, "d_band_centre_of_the_bonded_atoms_when_clean_eV": 0.88, "largest_move_of_a_slab_atom_Å": 0.2, "wavenumbers_cm-1": "33 43 51 70 85 115 157 183 191 227 371 483 609 714 753 1505 3325 3412", "poses_and_their_eV_above_it_on_the_structures_mesh": [["Ta to 1 N and 3 Ta; Br to 1 Ta; N to 1 Ta", 0.0], ["Ta to 2 N and 3 Ta; Br to 2 Ta; N to 1 Ta", 0.07], ["Ta to 2 N and 4 Ta; Br to 1 Ta; N to 1 Ta", 0.08], ["Ta to 2 N and 4 Ta; Br to 2 Ta; N to 2 Ta", 0.21]], "structure_Å": "Ta1 0.00 0.00 1.35; Br2 2.03 0.89 2.48; Br3 -1.79 1.87 1.87; N4 -1.29 -1.72 1.60; H5 -2.28 -1.63 1.85; H6 -0.87 -2.39 2.27; Ta(s) 0.41 0.31 -1.26; Ta(s) -0.84 2.89 -0.49; Ta(s) -0.90 -2.29 -0.49; N(s) 0.91 -1.32 0.17"}, "run_times": ["a search for a fragment's poses with the learned potential PET-MAD (102 atoms): 582 s on 16 vCPUs (Intel Xeon).", "relaxations with a learned potential, and not DFT (102 atoms): 16 s on one shared H100.", "rev-vdW-DF2 relaxation of a slab, 6 runs (96 to 102 atoms): 72 to 845 s each on 16 vCPUs (AMD EPYC, Intel Xeon).", "rev-vdW-DF2 single point on a slab, with a search for lower electronic states, 4 runs (96 to 102 atoms): 51 to 1,028 s each on 16 vCPUs (AMD EPYC, Intel Xeon).", "r²SCAN+rVV10 single point on a slab, with a search for lower electronic states, 2 runs (96 to 102 atoms): 293 to 514 s each on 16 vCPUs (AMD EPYC, Intel Xeon).", "optB88-vdW single point on a slab, with a search for lower electronic states, 2 runs (96 to 102 atoms): 78 to 98 s each on 16 vCPUs (AMD EPYC).", "RPBE single point on a slab, with a search for lower electronic states, 2 runs (96 to 102 atoms): 105 to 153 s each on 16 vCPUs (Intel Xeon).", "rev-vdW-DF2 force constants of an adsorbate by finite differences in the DFT code (102 atoms): 959 s on 16 vCPUs (AMD EPYC)."]}